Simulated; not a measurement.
{"formula": "Mn3Al9Si", "space_group": "P6_3/mmc", "property": "vacancy", "of": {"defect": "Mn vacancy", "charge": 0}, "method": {"name": "r²SCAN supercell, relaxed in a fixed cell", "program": "dft", "known_error": "In 25 pure metals the vacancy's energy was 0.3 eV from the measured one on average and up to 1.1 eV off; no alloy or metallic compound was checked, and of magnetic compounds only two oxides, whose O vacancies were 0.3 and 0.9 eV too high."}, "notes": ["It is in a ferromagnetic supercell of 78 atoms that repeats every 10.7 Å.", "In the compound the chemical potential of Mn is at most its element's, and wherever it is lower, the vacancy costs less by as much.", "The remaining notes are on the crystal's structure and ground state.", "r²SCAN can give a metal moments that are too large, or that the real one lacks, and can choose the wrong order."], "structure": {"cell": {"a": 7.467, "c": 7.682}, "sites": [["Mn", "6h", 0.1166, 0.2332, 0.25], ["Al", "6h", 0.4573, 0.9146, 0.25], ["Al", "12k", 0.2025, 0.405, 0.5619], ["Si", "2a", 0, 0, 0]], "relaxed_in": "r²SCAN", "starting_structure": "a calculated one from the Materials Project"}, "values": {"formation_energy_with_its_atom_put_in_its_element_eV": 1.5, "the_same_with_no_atom_moved_eV": 1.66, "element_as": "antiferromagnetic δ-Mn (space group Im-3m, lower in r²SCAN than its usual form)", "change_of_net_moment_muB": -2.1}, "ground_state": {"method": "r²SCAN", "program": "dft", "energy_above_hull_meV_per_atom": 0, "magnetic_order": "ferromagnetic"}, "notes_on_the_results": {"notes": ["Relaxing moves the nearest atoms: 8 Al by between 0.09 Å inwards and 0.04 Å outwards; 2 Si by under 0.01 Å on average; 2 Mn by 0.01 Å inwards on average.", "A learned potential (PET-OMat) gave DFT its first guess, and found no other low minimum by pushing the atoms around this vacancy."]}, "run_times": {"this_property": ["The learned potential PET-OMat, relaxations of a supercell with a vacancy (77 atoms, 1 defect position): 27 s on 16 vCPUs (Intel Xeon).", "r²SCAN relaxation in a fixed cell, 2 runs (3×3×3 k-mesh, spin-polarised, 4 steps): 8.9 min (77 atoms) and 14 min (78 atoms) on 16 vCPUs (AMD EPYC).", "r²SCAN single point, 3 runs (spin-polarised): from 5.7 min (26 atoms, 525 k-points) to 44 min (77 atoms, 175 k-points) on 16 vCPUs, summing to 56 min.", "r²SCAN single point (26 atoms, 81 k-points, spin-polarised): 32 s on 4 vCPUs (AMD EPYC).", "Together these used 21 vCPU-hours.", "Its runs, timed or not, include those on the perfect crystal, but not any shared ones behind its element's energy."]}}